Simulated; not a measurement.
{"formula": "La2ZrZn", "space_group": "P4mm", "property": "plasma frequency and Fermi velocity", "method": {"name": "r²SCAN", "program": "The DFT code and BoltzTraP2 26.3.1", "known_error": "In our tests on 28 metals, its plasma frequencies missed the measured ones by 13% in the median and were mostly too high, most of all in the magnets Fe and FeSn, at 1.7 and 2.6 times the measured."}, "notes": ["BoltzTraP2 interpolated the bands from 255 irreducible k-points. The sums over the Fermi surface are at 300 K, without spin–orbit coupling. The plasma frequency is Drude's, unscreened. All electrons are taken to have one mean free path λ, which isn't calculated. Correlations that make electrons heavier are left out.", "These are the figures of the magnetic order that is given, and can change much with that order."], "caution": "The crystal's structure or ground state is in some doubt; see the notes after the results.", "structure": {"cell": {"a": 3.558, "c": 8.585}, "sites": [["La", "1a", 0, 0, 0], ["La", "1b", 0.5, 0.5, 0.3234], ["Zr", "1a", 0, 0, 0.5978], ["Zn", "1b", 0.5, 0.5, 0.7569]], "relaxed_in": "r²SCAN", "starting_structure": "a calculated one from the Alexandria database"}, "values": {"plasma_frequency_eV": 3.19, "rms_fermi_velocity_1e5_m_per_s": 3.44, "resistivity_times_mean_free_path_1e-16_ohm_m2": 18.1, "lowest_plasma_frequency_eV": 1.7, "highest_plasma_frequency_eV": 3.71, "resistivity_times_mean_free_path_along_best_axis_1e-16_ohm_m2": 13.6, "resistivity_times_mean_free_path_along_worst_axis_1e-16_ohm_m2": 52.2}, "ground_state": {"method": "r²SCAN", "program": "dft", "energy_above_hull_meV_per_atom": 106, "magnetic_order": "antiferromagnetic"}, "notes_on_the_results": {"notes": ["The plasma frequency is 3.71 eV in the ab plane and 1.70 along c, with a root mean square of 3.19. On their own k-mesh, these sums have 0.89 states per eV and atom at the Fermi level.", "The resistivity times λ is 13.6 × 10⁻¹⁶ Ω m² in the ab plane and 52.2 along c, with a harmonic mean of 18.1.", "The remaining notes are on the crystal's structure and ground state.", "DFT often gives a metal weak moments that the real one lacks, so this one's may not be real."]}, "run_times": {"this_property": ["r²SCAN single point with band energies, 5 runs (8 atoms, 1,014 k-points, spin-polarised): from 32 s (bands at 110 k-points) to 2.8 min (bands at 255 k-points) on 16 vCPUs, summing to 6.0 min.", "BoltzTraP2, band interpolation and Boltzmann transport, 3 runs (8 atoms): from 4 s (16 bands, 45 irreducible k-points) to 5 s (18 bands, 255 irreducible k-points) on 4 vCPUs (AMD EPYC), summing to 13 s.", "Together these used 96 vCPU-minutes."]}}